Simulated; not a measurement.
{"formula": "Ba2H3Br", "space_group": "P-3m1", "property": "band gap", "method": {"name": "HSE06, without phonons or spin–orbit coupling, but for the values that name the coupling", "program": "dft", "known_error": "In our tests on 150 semiconductors to which it gave 1 to 4 eV, HSE06 missed the measured gap by 0.3 eV on average, and was up to about 1 eV too narrow in ionic ones."}, "structure": {"cell": {"a": 4.457, "c": 7.623}, "sites": [["Ba", "2d", "1/3", "2/3", 0.1967], ["H", "1a", 0, 0, 0], ["H", "2d", "1/3", "2/3", 0.8481], ["Br", "1b", 0, 0, 0.5]], "relaxed_in": "r²SCAN", "starting_structure": "a measured one from the Crystallography Open Database"}, "values": {"band_gap_eV": 3.09, "gap_type": "indirect", "valence_top_at": "A", "conduction_bottom_at": "L", "least_direct_gap_eV": 3.44, "least_direct_gap_at": "A", "band_gap_with_spin_orbit_eV": 3.09}, "ground_state": {"method": "r²SCAN", "program": "dft", "energy_above_hull_meV_per_atom": 0, "band_gap_eV": 2.65, "magnetic_order": "none"}, "notes_on_the_results": {"notes": ["Spin–orbit coupling doesn't change the gap in r²SCAN on this structure, and so is taken not to change HSE06's."]}, "run_times": {"this_property": ["HSE06 single point with band energies (6 atoms, 75 k-points, bands at 3 k-points): 9 s on 16 vCPUs (AMD EPYC).", "r²SCAN+SOC single point with band energies (6 atoms, 75 k-points, with a search for the band edges over many further k-points): 5 s on 16 vCPUs (AMD EPYC).", "Together these used 3.7 vCPU-minutes.", "Of these, the runs added for a study of the band edges with spin–orbit coupling (methods run: r²SCAN+SOC) used 80 vCPU-seconds.", "A calculation may also rest on runs that weren't added for it."]}}